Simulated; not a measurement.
{"formula": "Ca2SiO4", "space_group": "C2/c", "property": "band gap under pressure", "method": {"name": "r²SCAN, from cells of slightly less and more volume with the shape and atoms relaxed, at 0 K", "program": "dft", "known_error": "In our tests of r²SCAN on nine mostly stiff crystals without moments, the gap's dE/d ln V was on average 1.0 eV from the measured one and its dE/dP 7 meV per GPa, though a soft crystal's error per GPa can be many times that."}, "notes": ["The remaining notes are on the crystal's structure and ground state.", "The gap in r²SCAN is typically 20 to 30% too narrow, by our tests."], "structure": {"cell": {"a": 5.763, "b": 10.987, "c": 6.562, "beta": 114.68}, "sites": [["Ca", "4e", 0, 0.0963, 0.25], ["Ca", "4e", 0, 0.803, 0.25], ["Si", "4e", 0, 0.378, 0.25], ["O", "8f", 0.0436, 0.2844, 0.0727], ["O", "8f", 0.2358, 0.0445, 0.6381]], "relaxed_in": "r²SCAN", "starting_structure": "a calculated one from the Alexandria database"}, "values": {"gap_slope_with_pressure_meV_per_GPa": 117, "gap_slope_with_log_volume_eV": -8.27, "least_direct_gap_slope_with_log_volume_eV": -8.27, "hydrostatic_bulk_modulus_GPa": 71.0}, "measured": ["Measured on Ca2SiO4 (P21/c): bulk modulus 103 GPa (powder)."], "ground_state": {"method": "r²SCAN", "program": "dft", "energy_above_hull_meV_per_atom": 52, "band_gap_eV": 5.3, "magnetic_order": "none"}, "notes_on_the_results": {"notes": ["With 2% less and more volume (steps of 0.02 in ln V), and the shape and atoms relaxed, the pressure changes by +1.45 and −1.39 GPa, which is a bulk modulus of 71.0 GPa. Each 1% of volume changes a by 0.09%, b by 0.53% and c by 0.29%, and the angles too.", "The r²SCAN gap changes by +168 meV when squeezed and by −163 meV when stretched, so dE/d ln V is −8.27 eV and dE/dP is 116.6 meV per GPa.", "The gap stays direct, so the least direct gap has nearly the same slope.", "The remaining notes are on the crystal's structure and ground state.", "The crystal lies 52 meV per atom above another structure of this formula, a measured one (COD 9014595) in space group Pnma."]}, "run_times": {"this_property": ["r²SCAN relaxation in a fixed cell, 7 runs (14 atoms, 240 k-points): from 10 s (1 step) to 22 s (4 steps) on 16 vCPUs (Intel Xeon), summing to 1.8 min.", "r²SCAN single point with band energies, 3 runs (14 atoms, bands at 64 k-points): from 17 s to 19 s (both of those: 60 k-points) on 4 vCPUs (Intel Xeon), summing to 54 s.", "Together these used 32 vCPU-minutes."]}}